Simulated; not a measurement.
{"formula": "Hf2ON2", "space_group": "C2/m", "property": "Bader charges", "method": {"name": "r²SCAN, with Bader's analysis of the density", "program": "our DFT code", "known_error": "In our tests on over 100 crystals, our DFT code's and VASP's mean charges of an element differed by 0.01 e in the median, and by about 0.3 e at most, in perchlorates, where our DFT code's match a calculation with all the electrons."}, "notes": ["Sites are numbered by element in the order of the structure's list, and are given only where an element's atoms differ by 0.05 e or more.", "A Bader charge is not an oxidation state: in a salt it's usually smaller, and in an alloy it also counts how the atoms share the space.", "Our own script averages the atoms' charges, and gives any maximum of the density on a bond between two like atoms of a non-metal or metalloid to those atoms.", "The values leave out spin–orbit coupling.", "The remaining notes are on the crystal's structure and ground state.", "The gap in r²SCAN is typically 20 to 30% too narrow, by our tests."], "structure": {"cell": {"a": 10.433, "b": 4.249, "c": 6.736, "beta": 115.42}, "sites": [["Hf", "4i", 0.0228, 0, 0.28], ["Hf", "4i", 0.3267, 0, 0.9079], ["O", "4i", 0.1384, 0, 0.6175], ["N", "4i", 0.1588, 0, 0.0505], ["N", "4i", 0.4712, 0, 0.7721]], "relaxed_in": "r²SCAN", "starting_structure": "a calculated one from the Alexandria database"}, "values": {"mean_charges_e": {"Hf": 2.49, "O": -1.36, "N": -1.81}, "charges_of_unlike_sites_e": {"Hf1": 2.53, "Hf2": 2.44, "N1": -1.84, "N2": -1.78}, "mean_basin_volumes_Å3": {"Hf": 10.7, "O": 15.5, "N": 15.3}}, "ground_state": {"method": "r²SCAN", "program": "our DFT code", "energy_above_hull_meV_per_atom": 78, "magnetic_order": "none"}, "notes_on_the_results": {"notes": ["The remaining notes are on the crystal's structure and ground state.", "The crystal lies 78 meV per atom above another structure of this formula, one from the Materials Project in space group P1."]}, "run_times": {"this_property": ["Our DFT code, r²SCAN single point with Bader charges (10 atoms, 288 k-points): 26 s on 4 vCPUs (AMD EPYC)."]}}